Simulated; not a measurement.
{"formula": "BaCl2", "space_group": "Fm-3m", "property": "spin–orbit splittings at the band edges", "method": {"name": "r²SCAN with spin–orbit coupling", "program": "dft", "known_error": "In our tests on 11 semiconductors with no atom heavier than tellurium, r²SCAN's split-off energies were typically 5% under the measured ones (in Carrier and Wei, arXiv:cond-mat/0403409), while its gaps are usually too narrow, and its spin splittings have had only one test against measurement (Sakano et al., arXiv:1205.3005)."}, "notes": ["The bands, and so the gap, were made self-consistent with spin–orbit coupling, with no atom moved.", "The crystal has an inversion, which with time reversal keeps every level twofold, so no band's spins are split.", "The remaining notes are on the crystal's structure and ground state.", "A real form can lie above another if it is made at high pressure or temperature. DFT can also misrank two forms, as r²SCAN puts rutile above anatase, and hcp Co above bcc.", "The gap of a halide in r²SCAN+rVV10 is typically 25 to 35% too narrow, by our tests."], "structure": {"cell": {"a": 7.291}, "sites": [["Ba", "4a", 0, 0, 0], ["Cl", "8c", 0.25, 0.25, 0.25]], "relaxed_in": "r²SCAN+rVV10", "starting_structure": "a measured one from the Crystallography Open Database"}, "values": {"r²SCAN_gap_without_the_coupling_eV": 6.09, "r²SCAN_gap_with_the_coupling_eV": 6.1, "valence_top_at": "X", "conduction_bottom_at": "X", "valence_spin_splitting_meV": 0, "valence_spin_splitting_coefficient_α_eV_Å": 0, "conduction_spin_splitting_meV": 0, "conduction_spin_splitting_coefficient_α_eV_Å": 0}, "ground_state": {"method": "r²SCAN+rVV10", "program": "dft", "energy_above_hull_meV_per_atom": 15, "magnetic_order": "none"}, "notes_on_the_results": {"notes": ["Without the coupling, neither edge is a threefold level that lies clear of the other bands, so no split-off energy is given.", "The remaining notes are on the crystal's structure and ground state.", "The crystal lies 15 meV per atom above another structure of this formula, a measured one (COD 1528836) in space group Pnma."]}, "run_times": {"this_property": ["r²SCAN single point, 2 runs (3 atoms): 5 s (5×5×5 k-mesh) and 5 s (7×7×7 k-mesh) on 4 vCPUs (AMD EPYC).", "r²SCAN single point with band energies, 2 runs (3 atoms, 5×5×5 k-mesh): 4 s (bands at 3 k-points) and 6 s (bands at 31 k-points) on 4 vCPUs (AMD EPYC).", "r²SCAN+SOC single point with band energies (3 atoms, 5×5×5 k-mesh, with a search for the band edges over many further k-points): 6 s on 4 vCPUs (AMD EPYC).", "Together these used 1.7 vCPU-minutes."]}}